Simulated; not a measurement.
{"formula": "Cs2IrCl2F4", "space_group": "I4/mmm", "property": "band gap", "method": {"name": "HSE06, without phonons or spin–orbit coupling", "program": "The DFT code (and the DFT code for the ground state's spin–orbit coupling)", "known_error": "In our one test on a magnet of a 4d or 5d metal HSE06's gap was about 2 eV wider than the measured one, and in 44 magnetic insulators of 3d metals it missed by 0.7 eV on average."}, "notes": ["Spin–orbit coupling, which is left out, may change this gap.", "An atomic sphere holds only a third to three quarters of a 4d or 5d ion's spin.", "Coordinates of k are in the reciprocal axes of the conventional cell.", "The remaining notes are on the crystal's structure and ground state.", "The magnetic orders were compared without spin–orbit coupling, which is strong on Ir, and can change which is lowest.", "r²SCAN+rVV10 can choose the wrong magnetic order, or give one to a crystal that really has none."], "caution": "The crystal's structure or ground state is in some doubt; see the notes after the results.", "structure": {"cell": {"a": 6.937, "c": 8.253}, "sites": [["Cs", "4d", 0, 0.5, 0.25], ["Ir", "2a", 0, 0, 0], ["Cl", "4e", 0, 0, 0.2838], ["F", "8h", 0.1972, 0.1972, 0]], "relaxed_in": "r²SCAN+rVV10", "starting_structure": "a calculated one from the Alexandria database"}, "values": {"band_gap_eV": 1.95, "gap_type": "direct", "valence_top_at": "zone-boundary point k = (0, 0, 1)", "conduction_bottom_at": "zone-boundary point k = (0, 0, 1)", "least_direct_gap_eV": 1.95, "band_gap_with_spin_orbit_eV": null, "sizes_of_the_largest_moments_within_atomic_spheres_μB": {"Ir": 0.55}}, "ground_state": {"method": "r²SCAN+rVV10", "program": "The DFT code, and the DFT code for spin–orbit coupling, in r²SCAN's locally collinear form", "energy_above_hull_meV_per_atom": 5, "band_gap_eV": 0.53, "band_gap_with_spin_orbit_eV": 0.59, "magnetic_order": "ferromagnetic", "kind_of_order_is_decided_in_this_method": false}, "notes_on_the_results": {"notes": ["Both edges belong to the minority spin.", "HSE06 with spin–orbit coupling isn't set up here for magnets. The change that the coupling makes in r²SCAN+rVV10 would leave a gap of 2.00 eV, but what it does to this partly filled shell there needn't hold in HSE06.", "The remaining notes are on the crystal's structure and ground state.", "The magnetic order is undecided, since the lowest states are too close to rank with confidence.", "The gap depends on the order: in r²SCAN+rVV10 and on the same k-points, another state, with opposed spins and no net moment, has a gap that is 0.11 eV wider.", "Spin–orbit coupling takes the ground state's largest spin moment from 0.52 to 0.21 μB.", "The two runs' gaps are 0.62 eV with the coupling and 0.56 eV without it, and the gap that is given adds that change to the ground state's own.", "With spin–orbit coupling, Ir's spin density can point many ways within each atom, and r²SCAN has no unique form for that. The run with it takes the locally collinear form, which follows the spin's direction at each point. The gap and Ir's spin can depend strongly on that choice, and on the code. The projected form, which is the DFT code's default and takes only the spin along one axis, tends to give narrower gaps, and the multicollinear form wider ones. None is known to be the most accurate."]}, "run_times": {"this_property": ["HSE06 single point with band energies (9 atoms, 45 k-points, bands at 5 k-points, spin-polarised): 33 s on 16 vCPUs (Intel Xeon)."]}}